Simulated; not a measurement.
{"formula": "Sc2HfZrN4", "space_group": "P2/m", "property": "orbital make-up of the electronic states", "method": {"name": "r²SCAN, with Löwdin's projections of the states", "program": "our DFT code", "known_error": "In our tests on 61 crystals, our DFT code and VASP agreed within 0.05 eV on a centre and 1 point on a share nine times in ten, but another choice of orbitals often changes a share by 10 to 60% of itself, and typically moves a centre by 0.1 eV, or by 0.3 for an early metal's d and 0.7 for a metal's p."}, "notes": ["Our DFT code projects the states on free atoms' orbitals, made orthogonal by Löwdin's method, and our own script averages over energy, so counts and shares are approximate.", "A shell's centre is the mean energy of the middle 80% of its filled states, over all its element's atoms, and its marks are the means around their 10% and 90% points. Its count includes its share of the bonds, so a formally empty shell has one too.", "What a shell has below the lowest energy that is counted, as in the 2s bands of N, O and F, is left out, so its count can be short.", "Energies are from the Fermi level, and states are counted down to −12 eV. A shell may have gaps between its marks, so its centre is a mean and needn't be a level. Weight in a distant band can pull a mark far out, and the centre too.", "Densities of states are of both spins, and are converged to about 5%, except beside narrow peaks and in dips. Those at the Fermi level are averaged over about 0.1 eV, so beside a steep edge they take in its tail.", "The rest of the states lies in shells that aren't named, such as most elements' outer s, or in no orbital, as between the atoms. Most metals' empty p shells aren't projected on, so their neighbours' counts and shares take in part of that weight.", "The d shell of Sc is wide enough to take in part of the neighbours' states, so its weight in the filled states and at the Fermi level can be too high.", "These states are calculated without spin–orbit coupling, which would split Hf 5d."], "structure": {"cell": {"a": 5.545, "b": 3.199, "c": 5.543, "beta": 109.47}, "sites": [["Sc", "1a", 0, 0, 0], ["Sc", "1e", 0.5, 0.5, 0], ["Hf", "1f", 0, 0.5, 0.5], ["Zr", "1g", 0.5, 0, 0.5], ["N", "2m", 0.2457, 0, 0.7465], ["N", "2n", 0.2471, 0.5, 0.2513]], "relaxed_in": "r²SCAN", "starting_structure": "a calculated one from the Alexandria database"}, "values": {"filled_shells": {"Sc 3d": {"electrons_per_atom": 1.5, "centre_eV": -4.06, "lower_mark_eV": -6.2, "upper_mark_eV": -0.6}, "Hf 5d": {"electrons_per_atom": 2.2, "centre_eV": -4.76, "lower_mark_eV": -6.6, "upper_mark_eV": -0.9}, "Zr 4d": {"electrons_per_atom": 2.3, "centre_eV": -4.48, "lower_mark_eV": -6.6, "upper_mark_eV": -0.6}, "N 2p": {"electrons_per_atom": 4.2, "centre_eV": -4.87, "lower_mark_eV": -6.4, "upper_mark_eV": -3.5}}, "states_at_the_fermi_level_per_eV_per_atom": 0.23, "mean_states_per_eV_per_atom_in_ranges_from_the_fermi_level": {"−1.5 to 0 eV": 0.15, "−0.3 to 0 eV": 0.22, "0 to 0.3 eV": 0.24, "0 to 1.5 eV": 0.32}, "shares_at_the_fermi_level_percent": {"Sc 3d": 32, "Zr 4d": 27, "Hf 5d": 20, "N 2p": 18, "the rest": 3}, "states_at_the_fermi_level_per_eV_per_atom_of_its_element": {"Sc 3d": 0.3, "Hf 5d": 0.36, "Zr 4d": 0.5, "N 2p": 0.083}}, "ground_state": {"method": "r²SCAN", "program": "our DFT code", "energy_above_hull_meV_per_atom": 10, "magnetic_order": "none"}, "notes_on_the_results": {"notes": ["Within 1.5 eV of the Fermi level the density of states, per eV and atom and averaged over about 0.1 eV, is highest (0.42) at +1.40 eV. Within 1.5 eV of the Fermi level it is lowest (0.071) at the lower end of that range."]}, "run_times": {"this_property": ["Our DFT code, r²SCAN single point with density of states (8 atoms, 539 k-points, 3,549-point k-mesh for the density of states): 24 s on 16 vCPUs (AMD EPYC)."]}}